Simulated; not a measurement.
{"formula": "ScPd2Zn10", "space_group": "Fmmm", "property": "optical response and colour of a metal", "method": {"name": "r²SCAN", "program": "dft", "known_error": "In our tests on 21 metals, its reflectance near 633 nm missed the measured one by 4 percentage points in the median, but by 19 to 28 in copper, TiN and AuAl₂, and in an earlier test by 38 in VN."}, "notes": ["The spectrum is that of independent particles, without local fields or spin–orbit coupling. The free electrons' damping isn't calculated, but taken as 0.1 eV. The transitions between bands are smeared by 0.1 eV, and their lifetimes, which would smooth peaks and dips, are left out.", "A reflectance is a flat surface's at normal incidence, and the colour is that of its mirror reflection in daylight. They and ε are means over polarisations. The film is free-standing and has that mean ε, and the sunlight is AM1.5G. The sphere is far smaller than the wavelength, and a value for a range is a mean over photon energy. The dip is the lowest clear local minimum from 390 to 750 nm, and its place is only rough.", "The lowest plasmon is taken as the first energy at which ε₁ rises through zero with an ε₂ under 2, or under 5 if that zero is sharp. The strongest peak of energy loss can lie far higher. Over 8 eV ε₁ often grazes zero, so the plasmon can be many eV wide, and another zero could have counted. Its energy hasn't been tested against measurement."], "values": {"unscreened_plasma_energy_of_free_electrons_eV": 5.41, "least_unscreened_plasma_energy_over_polarisations_eV": 5.29, "polarisation_of_plasmon_and_onset": "none, as they are those of the mean ε", "lowest_plasmon_eV": 12.05, "interband_onset_eV": null, "reflectance_percent": {"450 nm": 56, "550 nm": 55, "633 nm": 62, "650 nm": 64}, "permittivity_at_633_nm": {"ε1": -8.3, "ε2": 14}, "dip_in_reflectance": {"wavelength_nm": 510, "reflectance_percent": 55}, "interband_ε2": {"0.5 eV": 134, "0.75 eV": 76, "1 eV": 45, "1.25 eV": 27, "1.5 eV": 18, "2 eV": 13, "3 eV": 17, "5 eV": 4.8}, "plasmonic_quality_−ε1/ε2_at_633_nm": 0.61, "colour_CIELAB": {"L*": 80, "a*": 4, "b*": 0, "C*": 4}, "sunlight_absorbed_by_an_opaque_piece_percent": 29, "daylight_through_a_10_nm_film_percent": 28, "width_of_hyperbolic_range_eV": 0.0, "absorption_of_a_small_sphere_in_water_um2_per_um3": {"400 to 700 nm": 16, "700 to 1350 nm": 3.5}, "mean_interband_ε2_from_800_to_2500_nm": 53}, "structure": {"cell": {"a": 5.29, "b": 12.099, "c": 12.305}, "sites": [["Sc", "4a", 0, 0, 0], ["Pd", "8d", 0.25, 0, 0.25], ["Zn", "8e", 0.25, 0.25, 0], ["Zn", "16m", 0, 0.1072, 0.3941], ["Zn", "16m", 0, 0.1722, 0.1753]], "relaxed_in": "r²SCAN", "starting_structure": "a calculated one from the Alexandria database"}, "ground_state": {"method": "r²SCAN", "program": "dft", "energy_above_hull_meV_per_atom": 76, "magnetic_order": "none"}, "notes_on_the_results": {"notes": ["The free electrons' plasma energy is 5.41 eV (5.4 along a, 5.5 along b and 5.3 along c). With the transitions between bands, the lowest plasmon lies at 12.05 eV, where the mean ε₁ rises through zero and ε₂, with the free electrons' part, is 1.1.", "Up to 8 eV, the mean ε₂ of the transitions between bands has a local peak of 18 at 2.7 eV. It is already over 1 at 0.3 eV, the lowest energy that is looked at, so no onset is given. A clear window, in which it stays under 1 just above the plasmon, is looked for only where the plasmon lies under 5 eV.", "At 633 nm, by axis, ε is −3.2 + 14i along a, −8.9 + 13i along b and −13 + 14i along c. Depending on the polarisation, it reflects 53% along a, 64% along b and 70% along c, a contrast of 17 points.", "The absorption of a small sphere of it in water has no strong, clear peak between 0.5 and 5 eV, but rises to 103 μm² per μm³ by 5 eV. The sphere's plasmon needs ε₁ near −3.5 and a small ε₂.", "From 2.11 eV to 2.55 eV, ε₁ is negative for one polarisation and positive for another. But to count as hyperbolic it has to be larger in size than ε₂ in both, and no such range is 0.05 eV wide. Within that stretch it comes nearest at 2.32 eV, where ε is 3.1 + 18i along a, −3.7 + 16i along b and −6.7 + 12i along c."]}, "run_times": {"this_property": ["r²SCAN single point with independent-particle optics (13 atoms, 375 k-points, 161 bands, k·p interpolation between the k-points): 4.3 min on 4 vCPUs (Intel Xeon)."]}}